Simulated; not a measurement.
{"formula": "Cs2AgRuCl6", "space_group": "Fm-3m", "property": "altermagnetism and spin splitting", "method": {"name": "r²SCAN+rVV10", "program": "dft", "known_error": "Its classing of a given order agreed with a second analysis for all 137 antiferromagnets in our tests, so it is as sure as the calculated order and structure."}, "notes": ["In the calculated order, spins are opposed in half of the Ru–Ru pairs at 7.17 Å and in all at 10.14 Å. The real crystal's pattern can be another.", "The remaining notes are on the crystal's structure and ground state.", "Without a U, the gap in r²SCAN+rVV10 of a compound with moments on an open d shell can be several times too narrow.", "r²SCAN+rVV10 can choose the wrong magnetic order, or give one to a crystal that really has none."], "caution": "The crystal's structure or ground state is in some doubt; see the notes after the results.", "structure": {"cell": {"a": 10.142}, "sites": [["Cs", "8c", 0.25, 0.25, 0.25], ["Ag", "4a", 0, 0, 0], ["Ru", "4b", 0.5, 0.5, 0.5], ["Cl", "24e", 0.2644, 0, 0]], "relaxed_in": "r²SCAN+rVV10", "starting_structure": "a calculated one from the Alexandria database"}, "values": {"is_altermagnet": false, "largest_spin_moment_within_a_sphere_μB": 0.75}, "ground_state": {"method": "r²SCAN+rVV10", "program": "dft", "energy_above_hull_meV_per_atom": 3, "magnetic_order": "antiferromagnetic"}, "notes_on_the_results": {"notes": ["It isn't an altermagnet, since a translation takes one spin's atoms to the other's, which makes the two spins' bands the same at every k-point. None of the orders that were searched is one.", "The remaining notes are on the crystal's structure and ground state.", "The ground state leaves out spin–orbit coupling, which is strong on Ru, and can change or remove the moments, and with them the order and any gap."]}}